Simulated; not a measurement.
{"formula": "C10H12F6FeN4O6S2", "space_group": "P-1", "property": "effective masses", "method": {"name": "r²SCAN+rVV10 without spin–orbit coupling or phonons, as the bare bands' conductivity masses, averaged over each edge's carriers at 300 K", "program": "The DFT code and BoltzTraP2 26.3.1"}, "notes": ["A carrier's mass is the harmonic mean over directions.", "The distance to the next band is the least at one k-point, among the states within 0.1 eV of the edge.", "A density-of-states mass is that of one band with both spins which would hold as many carriers.", "The moments are held in their order, which a real crystal may have lost at 300 K. Another order, even of nearly the same energy, can halve or double a heavy mass.", "Values are capped at 50 mₑ. A heavier mass is only rough, and the interpolation's noise can make it far too light.", "Coordinates of k are in the reciprocal axes of the conventional cell.", "The remaining notes are on the crystal's structure and ground state.", "Without a U, the gap in r²SCAN+rVV10 of a compound with moments on an open d shell can be several times too narrow.", "r²SCAN+rVV10 can choose the wrong magnetic order, or give one to a crystal that really has none."], "caution": "Some of these results are doubtful; see the notes after them.", "structure": {"cell": {"a": 6.412, "b": 8.257, "c": 8.843, "alpha": 87.36, "beta": 86.99, "gamma": 80.93}, "sites": [["Fe", "1a", 0, 0, 0], ["C", "2i", 0.1085, 0.7345, 0.4396], ["C", "2i", 0.1809, 0.3338, 0.9257], ["C", "2i", 0.2191, 0.4853, 0.8515], ["C", "2i", 0.4117, 0.8439, 0.7937], ["C", "2i", 0.4114, 0.2151, 0.3066], ["O", "2i", 0.1446, 0.9274, 0.2031], ["O", "2i", 0.2769, 0.6333, 0.1809], ["O", "2i", 0.467, 0.8065, 0.3256], ["N", "2i", 0.1436, 0.2144, 0.9863], ["N", "2i", 0.2677, 0.8874, 0.8731], ["H", "2i", 0.0715, 0.5485, 0.8064], ["H", "2i", 0.2728, 0.5626, 0.9336], ["H", "2i", 0.2798, 0.1509, 0.2862], ["H", "2i", 0.3378, 0.4592, 0.7596], ["H", "2i", 0.3646, 0.3471, 0.2857], ["H", "2i", 0.4557, 0.1913, 0.4241], ["S", "2i", 0.2701, 0.778, 0.2683], ["F", "2i", 0.0908, 0.2699, 0.5938], ["F", "2i", 0.1085, 0.8468, 0.5434], ["F", "2i", 0.1893, 0.5877, 0.5012]], "relaxed_in": "r²SCAN+rVV10", "starting_structure": "a measured one from the Crystallography Open Database"}, "values": {"electron_mass_mₑ": "over 50", "electron_masses_by_direction_mₑ": {"at 2° from c": "over 50", "at 10° from a": "over 50", "at 9° from the normal to the ac plane": "over 50"}, "electron_density_of_states_mass_mₑ": 14, "effective_density_of_conduction_states_at_300_K_per_cm3": 1.4e+21, "conduction_bottom_at": "zone-boundary point k = (0.5, 0.5, 0)", "distance_to_the_next_conduction_band_of_its_spin_eV": 0.02, "distance_to_the_conduction_bottom_of_the_other_spin_eV": 2.09, "hole_mass_mₑ": "over 50", "hole_masses_by_direction_mₑ": {"along a": "over 50", "at 2° from the normal to the ac plane": "over 50", "normal to the ab plane": "over 50"}, "hole_density_of_states_mass_mₑ": 13, "effective_density_of_valence_states_at_300_K_per_cm3": 1.2e+21, "valence_top_at": "zone-boundary point k = (0, 0.5, 0)", "distance_to_the_next_valence_band_of_its_spin_eV": 2.83, "distance_to_the_valence_top_of_the_other_spin_eV": 1.52}, "ground_state": {"method": "r²SCAN+rVV10", "program": "dft", "energy_above_hull_meV_per_atom": 330, "magnetic_order": "ferromagnetic", "kind_of_order_is_decided_in_this_method": false}, "notes_on_the_results": {"notes": ["Electrons, whose edge lies at the zone-boundary point k = (0.5, 0.5, 0): 68 mₑ at 2° from c, 150 at 10° from a and 390 at 9° from the normal to the ac plane, with a harmonic mean of 130. Their density-of-states mass, that of one band with both spins which would hold as many carriers as all their valleys do, is 14.4 mₑ. At the edge's own wavevector, the next band of its spin lies 0.06 eV higher. Among the states within 0.1 eV of the edge, that vertical distance falls to about 0.02 eV. The other spin's edge lies about 2.09 eV higher.", "Holes, whose edge lies at the zone-boundary point k = (0, 0.5, 0): 85 mₑ along a, 230 at 2° from the normal to the ac plane and over 100000 normal to the ab plane, with a harmonic mean of 190. Their density-of-states mass, that of one band with both spins which would hold as many carriers as all their valleys do, is 13.1 mₑ. At the edge's own wavevector, the next band of its spin lies 2.89 eV lower. Among the states within 0.1 eV of the edge, that vertical distance falls to about 2.83 eV. The other spin's edge lies about 1.52 eV lower.", "HSE06 puts the conduction bottom at zone-boundary point k = (0.5, 0, 0), so the electrons' masses may differ from these.", "HSE06 puts the valence top at Γ, so the holes' masses may differ from these.", "The gap of these bands, 1.29 eV, is well under HSE06's, 3.84, but HSE06 can overstate the gaps of such compounds, so either may be the nearer.", "The remaining notes are on the crystal's structure and ground state.", "Its volume ends 8% smaller than in the measured structure from which it began. The calculation leaves out thermal and zero-point expansion.", "The magnetic order is undecided, since the lowest states are too close to rank with confidence."], "on_the_method": {"known_error": "We have no test on magnets or on crystals of molecules or on bands as narrow as its electrons' and holes', whose masses depend strongly on the functional, and whose real carriers often hop as small polarons."}}, "run_times": {"this_property": ["r²SCAN+rVV10 single point with band energies, 4 runs (41 atoms, 96 k-points, spin-polarised): from 41 s (bands at 61 k-points) to 2.0 min (bands at 40 k-points) on 16 vCPUs, summing to 5.7 min.", "BoltzTraP2, band interpolation and Boltzmann transport (41 atoms, 3 bands, 61 irreducible k-points): 2 s on 4 vCPUs (Intel Xeon).", "Together these used 92 vCPU-minutes."]}}